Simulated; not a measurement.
{"series": "AlI* + H* → Al* + HI*, on the clean faces of conductors", "what_changes": "the face", "about": "These values are gathered from the members' own records, and the series may have further members that aren't given here. A pair of members is compared in the methods that have both. The methods disagree on it if two put it in opposite orders, each by more than any stated margin, and it's otherwise too close to tell if one is within that margin. Signs are counted likewise. A percentage is null where the mean size is within the margin. Agreement between methods doesn't show that they're right.", "quantities": [{"quantity": "the reaction's energy, in eV", "methods_and_checks": ["Plane-wave PAW DFT. rev-vdW-DF2 made the structures and vibrations, from starts that learned potentials proposed, and r²SCAN+rVV10, optB88-vdW and RPBE are single points on those structures. optB88-vdW is close kin to rev-vdW-DF2, so their agreement shows little, and RPBE has no dispersion, so it binds large fragments too weakly. A star marks what is adsorbed. Each fragment is alone in its cell on a clean face, where a film that grows is crowded and rough. Energies are electronic, with no zero-point energy unless they say so. Against 9 binding energies of H, O and small molecules on Ru, Rh and Ir, derived from measurements, the mean absolute error was 0.33 eV (29% of the mean size) in rev-vdW-DF2, 0.49 (43%) in r²SCAN+rVV10, 0.33 (29%) in optB88-vdW and 0.29 (25%) in RPBE. In rev-vdW-DF2, all of them were too strong. RPBE's error is mostly that of NH₃ and two alkanes, which it binds too weakly or not at all. In rev-vdW-DF2, 7 differences between them of over 0.2 eV (0.61 on average) were 25% off, and 100% had the right sign. So rev-vdW-DF2 missed our pass mark (0.2 eV and 25%, with differences under 50% off and 85% right in sign). Trends between faces are barely tested. No measured case had a halogen, a precursor or a large ligand, or was on Mo or a compound. In all 26 whole reactions that were checked against tabulated enthalpies (of metal halides, carbonyls and RuO₄), all four methods put the way from the gaseous precursor to the film too far uphill, by a mean 1.6 to 1.9 eV a molecule (47% to 57% of the mean size). Their spread doesn't show this error, and how it's shared among the steps is unknown."], "members": [{"member": "Al₃Sc(111)", "rev-vdW-DF2": 1.57, "optB88-vdW": 1.61, "RPBE": 1.76}, {"member": "Al₃Ta(110)", "note": "AlI* moves an atom of the slab by 0.86 Å, so it doesn't simply lie on the face as that was cut.", "rev-vdW-DF2": 1.07, "r²SCAN+rVV10": 1.13, "optB88-vdW": 1.12, "RPBE": 0.94}, {"member": "Al₃Ti(110)", "rev-vdW-DF2": 1.58, "r²SCAN+rVV10": 1.75, "optB88-vdW": 1.59, "RPBE": 1.48}, {"member": "CoAl(110)", "rev-vdW-DF2": 2.1, "r²SCAN+rVV10": 2.3, "optB88-vdW": 2.13, "RPBE": 2.39}, {"member": "Cu(111)", "rev-vdW-DF2": 1.81, "r²SCAN+rVV10": 2.09, "RPBE": 2.14}, {"member": "D0₂₃-ZrAl₃(110)", "rev-vdW-DF2": 1.45, "r²SCAN+rVV10": 1.64, "optB88-vdW": 1.49, "RPBE": 1.45}, {"member": "IrAl(110)", "rev-vdW-DF2": 2.03, "r²SCAN+rVV10": 2.21, "optB88-vdW": 2.08, "RPBE": 2.34}, {"member": "Mo(110)", "rev-vdW-DF2": 1.97, "r²SCAN+rVV10": 2.13, "optB88-vdW": 1.95, "RPBE": 1.89}, {"member": "Mo(111)", "rev-vdW-DF2": 1.73, "r²SCAN+rVV10": 1.85, "RPBE": 1.9}, {"member": "Mo(321)", "rev-vdW-DF2": 2.1, "r²SCAN+rVV10": 2.36, "optB88-vdW": 2.12, "RPBE": 2.17}, {"member": "NiAl(100)", "rev-vdW-DF2": 1.95, "r²SCAN+rVV10": 2.12, "optB88-vdW": 2.04, "RPBE": 2.09}, {"member": "NiAl(110)", "rev-vdW-DF2": 2.05, "r²SCAN+rVV10": 2.45, "optB88-vdW": 2.01, "RPBE": 2.19}, {"member": "Ni₂Al₃(10-11)", "rev-vdW-DF2": 1.74, "r²SCAN+rVV10": 1.94, "optB88-vdW": 1.83, "RPBE": 1.97}, {"member": "RhAl(110)", "rev-vdW-DF2": 1.85, "r²SCAN+rVV10": 2.05, "optB88-vdW": 1.87, "RPBE": 2.15}, {"member": "γ-TiAl(110)", "rev-vdW-DF2": 2.48, "r²SCAN+rVV10": 2.76, "optB88-vdW": 2.49, "RPBE": 2.42}, {"member": "η₂-CuAl(001)", "rev-vdW-DF2": 1.59, "r²SCAN+rVV10": 1.7, "optB88-vdW": 1.66, "RPBE": 1.55}, {"member": "θ-CuAl₂(001)", "rev-vdW-DF2": 1.25, "r²SCAN+rVV10": 1.29, "optB88-vdW": 1.33, "RPBE": 1.18}, {"member": "θ-CuAl₂(101)", "rev-vdW-DF2": 1.48, "r²SCAN+rVV10": 1.71, "optB88-vdW": 1.51, "RPBE": 1.62}]}, {"quantity": "the barrier, as the rise from the reactants to the highest of them, the top and the products, in eV"}]}